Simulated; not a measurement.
{"formula": "Rb2Mg(SeO3)2", "space_group": "R-3m", "property": "electric field gradients and quadrupole couplings", "method": {"name": "r²SCAN", "program": "dft", "known_error": "In our tests on 74 crystals, 83 quadrupole couplings of various elements lay typically 10% from the measured ones, and within 25% four times in five, though small ones can be far off."}, "notes": ["The gradients are for atoms at rest. Vzz is the tensor's principal value of largest size. A coupling is the size of eQVzz/h, for the isotope's tabulated quadrupole moment Q (Stone, IAEA, INDC(NDS)-0833, 2021).", "The remaining notes are on the crystal's structure and ground state.", "The gap in r²SCAN is typically 20 to 30% too narrow, by our tests."], "structure": {"cell": {"a": 5.579, "c": 19.434}, "sites": [["Rb", "6c", 0, 0, 0.1952], ["Mg", "3a", 0, 0, 0], ["Se", "6c", 0, 0, 0.3659], ["O", "18h", 0.16, 0.84, 0.5976]], "relaxed_in": "r²SCAN", "starting_structure": "a calculated one, made by putting other elements into a structure from the Materials Project or the Crystallography Open Database and relaxing it with the learned potential PET-OMat"}, "values": {"sites": {"Rb": {"Vzz_1e21_V_per_m2": -3.47, "asymmetry": 0.0, "isotope": "87Rb", "quadrupole_coupling_size_MHz": 11.2, "highest_NQR_line_MHz": 5.59}, "Mg": {"Vzz_1e21_V_per_m2": -0.176, "asymmetry": 0.0, "Vzz_axis": "along c", "isotope": "25Mg", "quadrupole_coupling_size_MHz": 0.847, "highest_NQR_line_MHz": 0.254}, "Se": {"Vzz_1e21_V_per_m2": -34.5, "asymmetry": 0.0}, "O": {"Vzz_1e21_V_per_m2": 13.6, "asymmetry": 0.03, "isotope": "17O", "quadrupole_coupling_size_MHz": 8.43, "highest_NQR_line_MHz": 2.53}}}, "ground_state": {"method": "r²SCAN", "program": "dft", "energy_above_hull_meV_per_atom": 0, "magnetic_order": "none"}, "run_times": {"this_property": ["r²SCAN single point with electric field gradients (11 atoms, 245 k-points): 4 s on 4 vCPUs (AMD EPYC)."]}}